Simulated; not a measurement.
{"title": "the first reaction of Cl₂ near the Si–Si back bond of (*Si)₂SiCl₂, on Si(111), with one H on each top Si atom (after 1 HCl)", "sort": "an etchant's first reaction at a bond", "process": "chemical etching, by neutral molecules or atoms in a vacuum, with no ions, light or solvent", "equation": "the surface + Cl₂(g) → Cl (on a further Si44) + Cl (on a further Si54), with the surface's Si29–Si44 and Si42–Si54 parted, and Si42–H71 formed", "notation": "A star marks an atom that is bound to the rest of the solid, a dot a dangling bond, and (g) one molecule or atom in the gas.", "surface": "Si(111), with one H on each top Si atom. On the reacting Si atom, Cl took the place of H. The surface had already been through (*Si)₃SiCl + HCl(g) → (*Si)₂SiCl₂ + *SiH. Each earlier step gave the lowest such product that a search found, whatever its barrier.", "molecules": ["Cl₂, chlorine"], "method": {"slab": "The slab was cut from the bulk crystal, with 3 bilayers and an H-capped back. The lowest bilayer and its H are held. For this record DFT relaxed all but the 27 held atoms of the slab's 74 (Si₅₄H₁₈Cl₂), in a periodic cell of 11.53 by 11.53 Å at 120° (1.15 nm²) that is 27.5 Å high.", "dft": "Plane-wave PAW DFT, with a cutoff of 510 eV (around which the plane waves fade out), a 2×2 mesh of k-points shifted from Γ by 0.5 and 0.5 of a step, Gaussian smearing of 0.01 eV and a dipole correction. Each gas is one molecule in a box, at the same cutoff. Structures were converged on r²SCAN+rVV10's own forces, to 0.03 eV/Å unless a doubt says otherwise, by our optimiser, in which a learned potential only chooses the next point. Each energy is then a single point with a search for lower electronic states, magnetic ones included. The values in HSE06-D3(BJ), rev-vdW-DF2 and RPBE are such single points on r²SCAN+rVV10's structures, and not those methods' own minima or saddles. RPBE has no dispersion term, so can put a state that dispersion binds, as it does a large adsorbed molecule, far too high.", "search": "Paths were searched with the potential PET-MAD (PET-MAD-S 1.6, learned from r²SCAN without spin), with D3(BJ) added. From 5 choices of reacting atoms it relaxed 109 poses with the bonds half made, tried to climb from 16 of them to saddles, and drove the bonds from 10 other starts, and found 16 paths, repeats included. The choices were of these sorts: end on; side on. 3 of the lowest paths were then tried in DFT. The record gives one that runs downhill from the gas if there is one, and otherwise the lowest, preferring those without side reactions. Each saddle has a negative curvature in DFT, and was followed down on both sides. A lower path, or another reaction altogether, may exist. Any barrier between the gas and the path's start wasn't searched for in DFT. Beside those counts, a second search from 39 new starts, with another learned potential, offered DFT no further path. Paths that begin after some other reaction were refused.", "zero_point_terms": "They are harmonic, from the vibrations of 12 atoms at and around the reacting bonds, with all the others held.", "warnings": "The optimiser's points go through the program's interface for dynamics, which can warn of a trajectory's energy whenever the search jumps to an unrelated structure. A real change of electronic state at a given structure shows against its single point, and is then listed as a doubt."}, "known_errors": ["Where 17 saddles from the same search were set against experiments, mostly for small molecules on silicon and metals, r²SCAN+rVV10's energy from the gas was off by 0.38 eV on average (70% of their mean size), and too low in 16. Against seven measured activation energies of eliminations from silanes, halodisilanes and germanes in the gas, r²SCAN+rVV10 with zero-point terms was off by 0.18 eV on average (8%), and missed our mark on the changes between like reactions (0.28 eV off, or about 100% of their mean size). On those molecules ωB97M-V (7%) and CCSD(T) (5%) met our marks. The highest step of one atom's removal didn't predict the measured activation energies of eight whole etches of Si and SiO₂, and missed our mark. Three of those, all by halogens or their atoms, had a stage for which no path to a stable product was found, and the other five were off by 0.8 eV on average (about 80%).", "In a random 44 steps with a whole barrier, a harder search from another seed moved that by a mean 0.04 eV (3%), and lowered no highest saddle by over 0.05 eV, but in two it found only a barrier 0.3 or 0.5 eV (5 or 48%) higher. Of eight with a partial or stray path, it lowered one by 1.05 eV (75% of those barriers' mean). Of 11 with no barrier, it gave a saddle in one. ", "Energies are electronic ones, extrapolated to no smearing, with no zero-point, thermal or entropy terms and no spin–orbit coupling. They hold for this slab and coverage, and the slab's size wasn't varied for this case.", "A surface that earlier steps prepared may not be in its lowest form. ", "Only this bond was searched, so the etchant may react more easily at another. "], "doubts": ["Some of these results are doubtful; see the notes after them."], "reacting_bonds": {"mechanism_searched": "A search for the cleavage of just this bond found no path from the whole etchant and surface. So this one asked only for one Cl–Cl bond's parting beside it, and the equation tells what followed.", "how_the_search_began": "end on", "bonds_to_break": ["Cl75–Cl76"], "pairs_that_the_search_drew_together": ["Si45–Cl75"]}, "outcome": "One saddle was found on the path.", "values": [{"quantity": "barrier", "definition": "The energy of the saddle less that of the path's start.", "eV": {"r²SCAN+rVV10": 0.64, "HSE06-D3(BJ)": 0.93, "rev-vdW-DF2": 0.54, "RPBE": 0.72}, "agreement": "The slab's 3 methods with dispersion span 0.39 eV, or 61% of r²SCAN+rVV10's value.", "zero_point_term_to_add_eV": {"r²SCAN+rVV10": -0.05}}, {"quantity": "saddle's energy from the gas", "definition": "The energy of the saddle less that of the reactants apart. It's negative where the saddle lies below the gas's level.", "eV": {"HSE06-D3(BJ)": 0.66, "rev-vdW-DF2": 0.27, "RPBE": 0.92}, "zero_point_term_to_add_eV": {"r²SCAN+rVV10": -0.04}}, {"quantity": "reverse barrier", "definition": "The energy of the saddle less that of the path's end.", "eV": {"r²SCAN+rVV10": 1.4, "HSE06-D3(BJ)": 1.63, "rev-vdW-DF2": 1.24, "RPBE": 1.17}, "agreement": "The slab's 3 methods with dispersion span 0.39 eV, or 28% of r²SCAN+rVV10's value.", "zero_point_term_to_add_eV": {"r²SCAN+rVV10": -0.03}}, {"quantity": "largest rise", "definition": "Each method's own largest rise from one state to a later one, between the reactants and the products, among the states that it calculated. In r²SCAN+rVV10 it's from the path's start to the saddle.", "eV": {"r²SCAN+rVV10": 0.64, "HSE06-D3(BJ)": 0.93, "rev-vdW-DF2": 0.54, "RPBE": 0.92}, "agreement": "The slab's 3 methods with dispersion span 0.39 eV, or 61% of r²SCAN+rVV10's value.", "zero_point_term_to_add_eV": {"r²SCAN+rVV10": -0.05}}, {"quantity": "adsorption energy", "definition": "The energy of the path's start less that of the reactants apart. It's negative where the gas binds, before it reacts. Only places near the reacting sites were searched.", "eV": {"r²SCAN+rVV10": -0.25, "HSE06-D3(BJ)": -0.27, "rev-vdW-DF2": -0.26, "RPBE": 0.21}, "agreement": "The slab's 3 methods with dispersion agree on the sign, and span 0.02 eV, or 8% of r²SCAN+rVV10's value. RPBE, without dispersion, has the opposite sign to r²SCAN+rVV10.", "zero_point_term_to_add_eV": {"r²SCAN+rVV10": 0.01}}, {"quantity": "reaction energy", "definition": "The energy of the path's end less that of the reactants apart. It's negative where the step releases energy. The product is the minimum in which this path ends, and may not be the lowest.", "eV": {"r²SCAN+rVV10": -1.01, "HSE06-D3(BJ)": -0.97, "rev-vdW-DF2": -0.96, "RPBE": -0.25}, "agreement": "The slab's 3 methods with dispersion agree on the sign, and span 0.05 eV, or 5% of r²SCAN+rVV10's value. RPBE, without dispersion, has the same sign as r²SCAN+rVV10.", "zero_point_term_to_add_eV": {"r²SCAN+rVV10": -0.01}}], "rate_constants": {"about": "log₁₀ of rates in s⁻¹ over one saddle at one site, by harmonic transition-state theory. Each takes its method's energies, and r²SCAN+rVV10's quantum vibrations of the atoms that the zero-point terms cover, with those under 50 cm⁻¹ raised to that. The spread is that of the methods with dispersion. It isn't the whole error, since tunnelling, other paths, anharmonic motion and the other atoms' entropy are left out. None is given where a barrier is too low for the theory, or from a molecule that the method binds by under 3kT. They haven't been checked against measurements, and aren't rates of growth or etching.", "tables": [{"of": "From the gas over the saddle. It's for a free site and an ideal gas at 1 Torr, and holds while adsorbed molecules mostly desorb again. None is given where they would mostly fill the site.", "rates": [{"celsius": 25, "log10_per_second": {"r²SCAN+rVV10": -3.6, "HSE06-D3(BJ)": -8.2, "rev-vdW-DF2": -1.6, "RPBE": -12.6}, "spread_in_decades": 6.6}, {"celsius": 250, "log10_per_second": {"r²SCAN+rVV10": -0.6, "HSE06-D3(BJ)": -3.3, "rev-vdW-DF2": 0.5, "RPBE": -5.8}, "spread_in_decades": 3.8}, {"celsius": 600, "log10_per_second": {"r²SCAN+rVV10": 1.1, "HSE06-D3(BJ)": -0.5, "rev-vdW-DF2": 1.8, "RPBE": -2.0}, "spread_in_decades": 2.3}]}, {"of": "From the path's start over the saddle. The molecule can desorb instead, so this doesn't rank gases by how readily they react.", "rates": [{"celsius": 25, "log10_per_second": {"r²SCAN+rVV10": 2.4, "HSE06-D3(BJ)": -2.5, "rev-vdW-DF2": 4.2, "RPBE": null}, "spread_in_decades": 6.7}, {"celsius": 250, "log10_per_second": {"r²SCAN+rVV10": 6.9, "HSE06-D3(BJ)": 4.1, "rev-vdW-DF2": 8.0, "RPBE": null}, "spread_in_decades": 3.9}, {"celsius": 600, "log10_per_second": {"r²SCAN+rVV10": 9.4, "HSE06-D3(BJ)": 7.7, "rev-vdW-DF2": 10.0, "RPBE": null}, "spread_in_decades": 2.3}]}, {"of": "Backwards from the path's end over the saddle.", "rates": [{"celsius": 25, "log10_per_second": {"r²SCAN+rVV10": -10.2, "HSE06-D3(BJ)": -14.2, "rev-vdW-DF2": -7.5, "RPBE": -6.3}, "spread_in_decades": 6.7}, {"celsius": 250, "log10_per_second": {"r²SCAN+rVV10": -0.1, "HSE06-D3(BJ)": -2.4, "rev-vdW-DF2": 1.5, "RPBE": 2.1}, "spread_in_decades": 3.9}, {"celsius": 600, "log10_per_second": {"r²SCAN+rVV10": 5.3, "HSE06-D3(BJ)": 4.0, "rev-vdW-DF2": 6.2, "RPBE": 6.6}, "spread_in_decades": 2.2}]}]}, "notes": ["In HSE06-D3(BJ) the atoms' moments differ much from r²SCAN+rVV10's in the saddle."], "states": {"about": "All of these are r²SCAN+rVV10's, unless a key names another method. An atom's number is its place in the cell, and a bonded neighbour is any atom within about 1.3 times the sum of the covalent radii, which at a saddle can be a mere contact. Energies count from the surface before the step, with any arriving gas far away. An imaginary wavenumber is from DFT's curvature along a direction that the optimiser's model gave, so its size is a lower limit. Stiff vibrations are the harmonic ones above 1300 cm⁻¹, of the atoms around the reacting bonds alone. Bader's charges are left out where their basins were doubtful, and on a slab with covalent bonds between like atoms, where their signs can mislead. Löwdin's are on another scale, and are too positive by the electrons that their orbitals miss, as their mean shows. A slab's gap and edges are those of the whole thin slab at its k-points, surface states and underside included, so they aren't the material's own. Those points omit Γ, so they can overstate even the slab's gap, and serve only to compare states. Where a molecule has no bound empty level, its LUMO is a state of its box. The dipole is the whole cell's, and is positive where its positive end is on top.", "in_order": [{"state": "the surface before the step", "is": "a minimum", "stiff_vibrations_per_cm": [2155, 2188], "bonded_neighbours_Å": {"Si45": "Si48 2.35, Si54 2.35, Si46 2.38, Si30 2.41"}, "loewdin_charges_e": {"Si45": -0.01, "mean of all atoms": 0.04}, "gap_eV": {"r²SCAN+rVV10": 1.48, "HSE06-D3(BJ)": 1.9}, "band_edges_from_the_vacuum_eV": {"r²SCAN+rVV10": {"highest_filled": -5.39, "lowest_empty": -3.91}, "HSE06-D3(BJ)": {"highest_filled": -5.64, "lowest_empty": -3.74}}, "dipole_e_Å": -0.2}, {"state": "the arriving gas", "is": "a molecule of Cl₂", "lengths_Å": {"Cl75–Cl76": 1.99}, "bonded_neighbours_Å": {"Cl75": "Cl76 1.99", "Cl76": "Cl75 1.99"}, "loewdin_charges_e": {"Cl75": 0.05, "Cl76": 0.05, "mean of all atoms": 0.05}, "homo_lumo_gap_eV": {"r²SCAN+rVV10": 3.47, "HSE06-D3(BJ)": 4.75}}, {"state": "the path's start", "is": "a minimum", "energy_eV": -0.25, "lengths_Å": {"Cl75–Cl76": 2.03, "Si45–Cl75": 3.97}, "stiff_vibrations_per_cm": [2052, 2178], "bonded_neighbours_Å": {"Si45": "Si54 2.35, Si48 2.35, Si46 2.38, Si30 2.41", "Cl75": "Cl76 2.03", "Cl76": "Cl75 2.03"}, "loewdin_charges_e": {"Si45": -0.01, "Cl75": 0.04, "Cl76": -0.01, "mean of all atoms": 0.04}, "gap_eV": {"r²SCAN+rVV10": 1.27, "HSE06-D3(BJ)": 1.89}, "dipole_e_Å": -0.29}, {"state": "the saddle", "is": "a saddle", "lengths_Å": {"Cl75–Cl76": 2.44, "Si45–Cl75": 3.47}, "imaginary_wavenumber_per_cm": 356, "stiff_vibrations_per_cm": [2027, 2193], "bonded_neighbours_Å": {"Si45": "Si54 2.34, Si48 2.36, Si46 2.38, Si30 2.40", "Cl75": "Si54 2.28, Cl76 2.44", "Cl76": "Cl75 2.44"}, "loewdin_charges_e": {"Si45": -0.01, "Cl75": -0.08, "Cl76": -0.33, "mean of all atoms": 0.04}, "gap_eV": {"r²SCAN+rVV10": 0.74, "HSE06-D3(BJ)": 1.1}, "dipole_e_Å": -0.81, "other_bonds_since_the_reactants": "Si54–Cl75 formed"}, {"state": "the path's end", "is": "a minimum", "energy_eV": -1.01, "lengths_Å": {"Cl75–Cl76": 3.73, "Si45–Cl75": 3.73}, "stiff_vibrations_per_cm": [1830, 2155], "bonded_neighbours_Å": {"Si45": "Si54 2.32, Si48 2.34, Si46 2.39, Si30 2.41", "Cl75": "Si54 2.05", "Cl76": "Si44 2.16"}, "loewdin_charges_e": {"Si45": -0.04, "Cl75": -0.17, "Cl76": -0.32, "mean of all atoms": 0.04}, "gap_eV": {"r²SCAN+rVV10": 1.24, "HSE06-D3(BJ)": 1.68}, "dipole_e_Å": -0.33, "other_bonds_since_the_reactants": "Si42–H71, Si44–Cl76 and Si54–Cl75 formed, and Si29–Si44 and Si42–Si54 parted"}]}, "structures": {"about": "Positions in Å of the reacting groups and the atoms that hold them, with the vacuum along +z. The minima and saddles are r²SCAN+rVV10's. The slab is periodic in its plane, so two bonded atoms may be printed a cell apart.", "the path's start": "Si30 3.83 2.26 11.52; Si44 5.73 -1.13 13.79; Si45 3.78 2.16 13.93; Si46 3.27 4.11 15.20; Si48 5.75 1.08 14.60; Si54 1.82 0.99 14.50; Cl75 3.31 0.12 17.31; Cl76 4.78 -0.66 18.46", "the saddle": "Si30 3.83 2.27 11.51; Si44 5.70 -1.12 13.82; Si45 3.78 2.22 13.91; Si46 3.25 4.14 15.23; Si48 5.73 1.10 14.62; Si54 2.00 0.88 14.63; Cl75 2.93 0.22 16.61; Cl76 4.70 -0.77 17.96", "the path's end": "Si30 3.84 2.22 11.48; Si44 5.71 -1.15 14.96; Si45 3.86 2.20 13.89; Si46 3.24 4.13 15.15; Si48 5.78 1.20 14.77; Si54 2.25 0.71 14.65; Cl75 2.27 0.27 16.65; Cl76 5.66 -1.23 17.12"}, "notes_on_the_results": {"doubts": ["By the path's end, Si29–Si44 and Si42–Si54 parted too. The search didn't ask for that, and the energies include it."]}, "run_times": ["r²SCAN+rVV10 relaxation, with the learned potential PET-MAD choosing the steps, 13 runs (72 to 76 atoms): 19 to 117 s each on 16 vCPUs (AMD EPYC, Intel Xeon).", "r²SCAN+rVV10 single point, with a search for lower electronic states, 16 runs (72 to 76 atoms): 42 to 113 s each on 16 vCPUs (AMD EPYC, Intel Xeon).", "search for the lowest product with the learned potential PET-MAD and D3(BJ), 2 runs (74 to 76 atoms): 100 to 173 s each on 16 vCPUs (AMD EPYC).", "r²SCAN+rVV10 relaxation of a molecule in the DFT code, with the learned potential PET-MAD choosing the steps, 2 runs (2 atoms): 10 to 11 s each on 8 vCPUs (AMD EPYC).", "r²SCAN+rVV10 single point of a molecule in the DFT code, with a search for lower electronic states, 2 runs (2 atoms): 13 to 14 s each on 8 vCPUs (AMD EPYC).", "relaxations with the learned potential PET-MAD and D3(BJ) (74 atoms): 112 s on 8 vCPUs (AMD EPYC).", "search for the step's paths with the learned potential PET-MAD and D3(BJ), 2 runs (76 atoms): 1,171 to 3,519 s each on 16 vCPUs (AMD EPYC, Intel Xeon).", "starts for a second search with the learned potential PET-MAD and D3(BJ), 2 runs (76 atoms): 135 to 262 s each on 8 vCPUs (AMD EPYC, Intel Xeon).", "searches for saddles and their ends with a learned potential, and not DFT, 2 runs (76 atoms): 22 to 51 s each on one shared H100.", "r²SCAN+rVV10 search for saddles and their ends in the DFT code, with the learned potential PET-MAD choosing the steps, 2 runs (76 atoms): 993 to 1,913 s each on 16 vCPUs (AMD EPYC, Intel Xeon).", "rev-vdW-DF2 single point of a molecule in the DFT code, with a search for lower electronic states (2 atoms): 9 s on 8 vCPUs (AMD EPYC).", "RPBE single point of a molecule in the DFT code, with a search for lower electronic states (2 atoms): 5 s on 8 vCPUs (AMD EPYC).", "HSE06-D3(BJ) single point of a molecule in the DFT code, with a search for lower electronic states (2 atoms): 9 s on 8 vCPUs (AMD EPYC).", "ωB97M-V single point of a molecule in the DFT code, with a search for lower electronic states (2 atoms): 19 s on 8 vCPUs (AMD EPYC).", "rev-vdW-DF2 single point, with a search for lower electronic states, 5 runs (74 to 76 atoms): 31 to 90 s each on 16 vCPUs (AMD EPYC, Intel Xeon).", "RPBE single point, with a search for lower electronic states, 5 runs (74 to 76 atoms): 24 to 82 s each on 16 vCPUs (AMD EPYC, Intel Xeon).", "HSE06-D3(BJ) single point, with a search for lower electronic states, 4 runs (74 to 76 atoms): 12 to 17 s each on one H200.", "ωB97M-V single point, with a search for lower electronic states, 3 runs (74 to 76 atoms): 26 to 29 s each on one H200.", "r²SCAN+rVV10 force constants by finite differences in the DFT code, 7 runs (74 to 76 atoms): 681 to 1,008 s each on 16 vCPUs (AMD EPYC 9755, Intel Xeon 6975P-C).", "r²SCAN+rVV10 force constants by finite differences in the DFT code (2 atoms): 23 s on 8 vCPUs (AMD EPYC).", "rev-vdW-DF2 single points on 3 structures in the DFT code, with a search for lower electronic states (76 atoms): 205 s on 16 vCPUs (Intel Xeon).", "RPBE single points on 3 structures in the DFT code, with a search for lower electronic states (76 atoms): 135 s on 16 vCPUs (Intel Xeon).", "HSE06-D3(BJ) single points on 3 structures in the DFT code, with a search for lower electronic states (76 atoms): 45 s on one H200.", "search for open lines to the bond with the learned potential PET-MAD and D3(BJ) (76 atoms): 388 s on 16 vCPUs (AMD EPYC).", "search for an intact product with the learned potential PET-MAD and D3(BJ) (76 atoms): 567 s on 16 vCPUs (AMD EPYC).", "HSE06-D3(BJ) single point, with a search for lower electronic states (76 atoms): 209 s on 16 vCPUs (Intel Xeon).", "ωB97M-V single point, with a search for lower electronic states (76 atoms): 1,607 s on 16 vCPUs (Intel Xeon)."]}